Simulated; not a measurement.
{"formula": "La2Pd2Ag", "space_group": "P4/mbm", "property": "phonon-limited electrical resistivity", "method": {"name": "Harmonic phonons and their coupling to the electrons by linear response in r²SCAN, without spin–orbit coupling, and then the Boltzmann equation, whose result our own script scales to the converged plasma energy", "program": "dft", "known_error": "In our tests it gave 0.35 to 1.6 times the measured resistivities of 37 compounds, and typically 0.85 times."}, "notes": ["The mesh of phonons stands for a supercell 11 Å wide. The electrons' smearing of 0.4 eV, with which the phonons were calculated, can hide a weak charge-density wave. For the sums over the Fermi surface, the phonons and their coupling were interpolated onto a much denser mesh.", "The resistivity that is given without an axis is the inverse of the conductivity's mean over directions, the mean free path is a mean too, and the plasma energy a root mean square.", "In our tests on 20 superconductors, λ in r²SCAN was typically 1.5 times the value inferred from experiment."], "caution": "Some of these results are doubtful; see the notes after them.", "structure": {"cell": {"a": 7.849, "c": 3.931}, "sites": [["La", "4g", 0.1749, 0.6749, 0], ["Pd", "4h", 0.3714, 0.8714, 0.5], ["Ag", "2b", 0, 0, 0.5]], "relaxed_in": "r²SCAN", "starting_structure": "a calculated one from the Alexandria database"}, "values": {"resistivity_300K_microohm_cm": 55, "resistivity_by_axis_300K_microohm_cm": {"a": 62, "c": 46}, "resistivity_rise_300K_percent_per_K": 0.34, "resistivity_77K_microohm_cm": 12, "resistivity_of_8nm_wire_along_best_of_three_axes_300K_microohm_cm": 54, "current_weighted_mean_free_path_300K_nm": 4.0, "drude_lifetime_300K_fs": 7.3, "electronic_thermal_conductivity_by_wiedemann_franz_300K_W_per_m_K": 13, "plasma_energy_eV": 3.5, "plasma_energy_by_axis_eV": {"a": 3.4, "c": 3.7}, "root_mean_square_fermi_speed_1e6_m_per_s": 0.38, "states_of_both_spins_at_fermi_level_per_eV_per_atom": 0.77, "electron_phonon_coupling_lambda": 0.61, "transport_electron_phonon_coupling": 0.59, "phonon_energy_below_which_half_of_the_transport_coupling_lies_meV": 7.9, "phonon_energy_below_which_half_of_the_resistivity_at_77K_lies_meV": 7.6}, "ground_state": {"method": "r²SCAN", "program": "dft", "energy_above_hull_meV_per_atom": 10, "magnetic_order": "none"}, "notes_on_the_results": {"notes": ["In μΩ cm, the resistivity is 1207 times the transport coupling, λ_tr, over the square of the plasma energy in eV, times 0.99 for how fully 300 K excites the phonons, and times 0.95 for the rest: the current favours the states that scatter least, and the bands change within kT of the Fermi level. The rise with temperature and the value at 77 K are by Ziman's formula, which at 77 K lay 10 to 80% above the full Boltzmann equation in our tests.", "The wire is a square one along c, the best of three directions at right angles, whose walls scatter every electron diffusely. Wires in other directions may differ: in our two tests on cubic metals, they gave up to 7% more in NiAl, and about twice as much in ReO₃.", "The mean free path isn't scaled to the converged plasma energy, and its convergence with the mesh for the Fermi surface wasn't checked. With an eighth of the points on the mesh for the Fermi surface, the resistivity comes out within 1%, and the wire's differs by 1%. The full mesh's density of states is within 3% of the converged one. The phonons' own mesh wasn't refined. At q = (0.5, 0, 0), q = (0.5, 0, 0.5), q = (0.5, 0.5, 0) and q = (0.5, 0.5, 0.5) in the reciprocal axes of the cell that is given, where a distortion would double the primitive cell, the phonons are merely interpolated, so an instability there could be missed."]}, "run_times": {"this_property": ["r²SCAN single point, 2 runs (10 atoms): 11 s (32 k-points) and 26 s (400 k-points) on 4 vCPUs (Intel Xeon).", "r²SCAN relaxation (10 atoms, 160 k-points, 2 steps): 7 s on 16 vCPUs (Intel Xeon).", "r²SCAN DFPT electron–phonon coupling with its ground state, Boltzmann resistivity and Eliashberg equations (10 atoms, 108 k-points, 4-point q-mesh, 2,048-point fine k- and q-mesh): 62 min on 60 vCPUs (Intel Xeon).", "Together these used 62 vCPU-hours."]}}